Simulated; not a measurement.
{"formula": "ZrIrZnAl", "space_group": "F-43m", "property": "orbital make-up of the electronic states", "method": {"name": "r²SCAN, with Löwdin's projections of the states", "program": "our DFT code", "known_error": "In our tests on 61 crystals, our DFT code and VASP agreed within 0.05 eV on a centre and 1 point on a share nine times in ten, but another choice of orbitals often changes a share by 10 to 60% of itself, and typically moves a centre by 0.1 eV, or by 0.3 for an early metal's d and 0.7 for a metal's p."}, "notes": ["Our DFT code projects the states on free atoms' orbitals, made orthogonal by Löwdin's method, and our own script averages over energy, so counts and shares are approximate.", "A shell's centre is the mean energy of the middle 80% of its filled states, over all its element's atoms, and its marks are the means around their 10% and 90% points. Its count includes its share of the bonds, so a formally empty shell has one too.", "In our tests against measurement (in arXiv:1505.05245 and arXiv:2007.11150), r²SCAN put the d states of Zn and Cd 1.6 to 3.2 eV too high.", "The shares of the highest filled and the lowest empty state are means over any states that are degenerate with them. Those within 0.3 eV can differ, since a flatter band nearby can outweigh that state.", "The rest of the states lies in shells that aren't named, such as most elements' outer s, or in no orbital, as between the atoms. Most metals' empty p shells aren't projected on, so their neighbours' counts and shares take in part of that weight.", "These states are calculated without spin–orbit coupling, which would split Ir 5d.", "The remaining notes are on the crystal's structure and ground state.", "In an intermetallic compound, boride, carbide or silicide of a transition metal, the gap in r²SCAN can be too wide as well as too narrow."], "structure": {"cell": {"a": 6.339}, "sites": [["Zr", "4a", 0, 0, 0], ["Ir", "4c", 0.25, 0.25, 0.25], ["Zn", "4d", 0.75, 0.75, 0.75], ["Al", "4b", 0.5, 0.5, 0.5]], "relaxed_in": "r²SCAN", "starting_structure": "a calculated one from the Alexandria database"}, "values": {"filled_shells": {"Zr 4d": {"electrons_per_atom": 3.4, "centre_eV": -2.7, "lower_mark_eV": -6.2, "upper_mark_eV": -0.5}, "Ir 5d": {"electrons_per_atom": 8.1, "centre_eV": -3.06, "lower_mark_eV": -4.8, "upper_mark_eV": -1.5}, "Zn 3d": {"electrons_per_atom": 9.9, "centre_eV": -7.88, "lower_mark_eV": -8.1, "upper_mark_eV": -7.6}, "Al 3p": {"electrons_per_atom": 2.7, "centre_eV": -3.56, "lower_mark_eV": -7.0, "upper_mark_eV": -0.7}}, "shares_within_0.3_eV_of_the_valence_band_top_percent": {"Zr 4d": 48, "Ir 5d": 23, "Al 3p": 19, "Zn 3d": 2, "the rest": 8}, "shares_within_0.3_eV_of_the_conduction_band_bottom_percent": {"Ir 5d": 57, "Zr 4d": 15, "Al 3p": 9, "the rest": 20}, "shares_of_the_highest_filled_state_percent": {"Zr 4d": 40, "Ir 5d": 33, "Al 3p": 18, "Zn 3d": 1, "the rest": 8}, "shares_of_the_lowest_empty_state_percent": {"Ir 5d": 69, "Zr 4d": 11, "Al 3p": 2, "the rest": 18}}, "ground_state": {"method": "r²SCAN", "program": "our DFT code", "energy_above_hull_meV_per_atom": 75, "magnetic_order": "none"}, "notes_on_the_results": {"notes": ["Energies are from the valence-band top, and states are counted down to −12 eV, or −17 for Zr 4d, Zn 3d and Al 3p. A shell may have gaps between its marks, so its centre is a mean and needn't be a level. Weight in a distant band can pull a mark far out, and the centre too."]}, "run_times": {"this_property": ["Our DFT code, r²SCAN single point with density of states (4 atoms, 8×8×8 k-mesh, 15×15×15 k-mesh for the density of states): 17 s on 4 vCPUs (Intel Xeon)."]}}